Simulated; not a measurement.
{"formula": "YMn6Si6", "space_group": "P6/mmm", "property": "electric field gradients and quadrupole couplings", "method": {"name": "r²SCAN", "program": "dft", "known_error": "In our tests on 74 crystals, none a known magnet or with a U, 83 quadrupole couplings lay typically 10% from the measured ones, but small ones can be far off, and in four salts with nearly degenerate d orbitals Fe's Mössbauer splittings were mostly 1.6 to 3 times too large."}, "notes": ["The gradients are for atoms at rest. Vzz is the tensor's principal value of largest size. A coupling is the size of eQVzz/h, for the isotope's tabulated quadrupole moment Q (Stone, IAEA, INDC(NDS)-0833, 2021). A site's number counts its element's sites in the structure's order.", "The gradients are those of the magnetic state, whose order, uneven filling of the orbitals or slight distortion can give a site a gradient or an asymmetry that the structure's symmetry forbids. Where it makes a site's atoms differ, the largest is given. An NQR line leaves out the hyperfine field of that order, which would split it.", "The remaining notes are on the crystal's structure and ground state.", "r²SCAN can give a metal moments that are too large, or that the real one lacks, and can choose the wrong order."], "caution": "Some of these results are doubtful; see the notes after them.", "structure": {"cell": {"a": 5.053, "c": 7.89}, "sites": [["Y", "1a", 0, 0, 0], ["Mn", "6i", 0.5, 0, 0.2521], ["Si", "2c", "1/3", "2/3", 0], ["Si", "2d", "1/3", "2/3", 0.5], ["Si", "2e", 0, 0, 0.3497]], "relaxed_in": "r²SCAN", "starting_structure": "a guess, made by putting other elements into another crystal's structure, and relaxing or resizing it with learned potentials"}, "values": {"sites": {"Y": {"Vzz_1e21_V_per_m2": -0.87, "asymmetry": 0.0}, "Mn": {"Vzz_1e21_V_per_m2": -5.4, "asymmetry": 0.73, "Vzz_axis": "at right angles to c", "isotope": "55Mn", "quadrupole_coupling_size_MHz": 43.1, "highest_NQR_line_MHz": 11.9}, "Si1": {"Vzz_1e21_V_per_m2": -4.24, "asymmetry": 0.0}, "Si2": {"Vzz_1e21_V_per_m2": -7.09, "asymmetry": 0.0}, "Si3": {"Vzz_1e21_V_per_m2": -3.62, "asymmetry": 0.0}}}, "ground_state": {"method": "r²SCAN", "program": "dft", "energy_above_hull_meV_per_atom": 45, "magnetic_order": "antiferromagnetic"}, "notes_on_the_results": {"notes": ["By Löwdin's projections, Mn's d orbitals hold 5.93 electrons, and dxy + dx²−y² − (dxz + dyz)/2 − dz² is −0.07, with z along the axis of Vzz. These counts move charge from anions to cations, so they compare only between sites with like neighbours, and to about 0.03 electron. A positive imbalance makes Vzz more positive, but uneven p orbitals, which aren't counted, often outweigh it.", "At Y, Si1, Si2 and Si3, a coarser mesh of k-points may change the gradient by up to a quarter, or by 0.04 × 10²¹ V/m² where it is small."]}, "run_times": {"this_property": ["r²SCAN single point with electric field gradients, 2 runs (26 atoms, spin-polarised): 17 s (192 k-points) and 21 s (400 k-points) on 16 vCPUs (AMD EPYC).", "r²SCAN single point (26 atoms, 400 k-points, spin-polarised): 31 s on 16 vCPUs (AMD EPYC).", "Together these used 18 vCPU-minutes."]}}